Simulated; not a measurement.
{"material": "amorphous Al₀.₆Ta₀.₄O₁.₃₈N₀.₃₅ on GaN", "family": "amorphous insulators on GaN and silicon carbide", "design": {"channel": "GaN", "host": "Al", "guest": "Ta", "share": 0.4, "nitrogen": 0.2}, "what": "one periodic stack of amorphous Al₀.₆Ta₀.₄O₁.₃₈N₀.₃₅ and GaN(0001), with two interfaces", "formula": "Al27Ga120Ta18H18N137O69", "method": "Quenched from the melt with the learned potential PET-MAD, and partly relaxed in r²SCAN with the channel's inner planes held. The barriers use this stack's line-up, HSE06 edges for the channel, and dielectric-dependent PBE0 edges for the vibrating glass. The channel is two mirrored halves, whose backs are capped with hydrogen and face each other across a gap.", "check_against_measurements": {"summary": "Barriers for holes were compared with 18 photoemission values from three groups, mostly of simple oxides on GaN. A change of insulator within one group's values was 0.63 eV off, against 1.03 eV for predicting no change, but among the metal oxides alone it was hardly better than predicting no change. Barriers for electrons failed the same check (1.6 eV off, no better than no change), and oxynitrides, the interface's own dipole and the other properties are unchecked.", "properties": {"barrier for holes": {"bar": "missed, with an error in a change of 0.63 eV, where 0.5 was allowed and predicting no change gives 1.03", "least_change_taken_as_resolved": "0.65 eV"}}, "failed": {"barrier for electrons": "an error in a change of 1.63 eV, against a bar of 0.50 and 1.60 for predicting no change"}}, "known_limit": "Against 12 measured cases on GaN and SiC, ten of this method's conduction edges were within about 0.8 eV, as often high as low. MgO's was about 3 eV too low, and that of an oxide of Al and Ti 1.5 eV too high. So a change in the barrier for electrons between insulators was no better than predicting none.", "caveats": ["By our own rule, a cell is partly crystallised if its cations' strongest Bragg peak is over half a perfect crystal's. Glassy ones have 0.15 to 0.4 of it, and some lie between.", "The hybrid's gaps of these glasses can miss those of real films by about 2 eV either way. Silica's is 9.9 eV against a measured 8.9 (Afanas'ev and Stesmans, 2000), and MgO's barriers on GaN are 2.3 eV for holes and 0.1 for electrons, against a measured 1.2 and 2.8 (Supardan and colleagues, 2019)."], "against_photoemission": "This very pair wasn't compared. In the check's Al₂O₃ on GaN, the insulator's conduction edge over the channel's valence edge is 0.13 eV above the median of 3 series of measurements (whose values span 0.8 eV), and the barrier for holes is within 0.1 eV of the median of 2 series of measurements (whose values span 0.8 eV). In the check's Al₀.₆₄Ti₀.₃₆O₁.₆₈ on GaN, the insulator's conduction edge over the channel's valence edge is 1.55 eV above one group's measured value, and the barrier for holes is 0.66 eV above one group's measured value. Nitrogen moves the valence edge, and this design may miss by another amount.", "quench_ps": 13.8, "partly_crystallised": false, "strongest_bragg_peak_of_the_cations": 0.29, "barriers_ev": {"electrons": 1.405, "holes": 0.273}, "r2scan_gap_at_one_k_point_ev": 1.561, "largest_force_left_ev_angstrom": 0.082, "structure_from_learned_potential": {"lattice_angstrom": [[9.567, 5.524, 0.0], [-9.567, 5.524, 0.0], [0.0, 0.0, 46.402]], "sites_fractional": [["Ga", 0.0016, 0.5054, 0.6045], ["Ga", 0.167, 0.8554, 0.6078], ["Ga", 0.0013, 0.0166, 0.6089], ["Ga", 0.164, 0.3414, 0.6046], ["Ga", 0.3305, 0.673, 0.6026], ["Ga", 0.3254, 0.1576, 0.6027], ["Ga", 0.4946, 0.4992, 0.6039], ["Ga", 0.6698, 0.8409, 0.6044], ["Ga", 0.496, 0.9989, 0.6029], ["Ga", 0.663, 0.3336, 0.6033], ["Ga", 0.8385, 0.6773, 0.5988], ["Ga", 0.8284, 0.1678, 0.6052], ["N", 0.1643, 0.6782, 0.5919], ["N", 0.3364, 0.9987, 0.5874], ["N", 0.1653, 0.1761, 0.5911], ["N", 0.331, 0.5054, 0.5904], ["N", 0.5015, 0.8332, 0.5901], ["N", 0.4946, 0.3314, 0.5911], ["N", 0.6657, 0.6692, 0.5918], ["N", 0.8347, 0.0054, 0.5911], ["N", 0.6652, 0.1684, 0.5899], ["N", 0.8329, 0.5054, 0.5918], ["N", 0.9995, 0.8485, 0.5908], ["N", 0.9943, 0.3362, 0.591], ["Ga", 0.1666, 0.6696, 0.5493], ["Ga", 0.3336, 0.9991, 0.5473], ["Ga", 0.1657, 0.1674, 0.5491], ["Ga", 0.3323, 0.5001, 0.5484], ["Ga", 0.5002, 0.8336, 0.5483], ["Ga", 0.4986, 0.332, 0.5487], ["Ga", 0.6654, 0.6673, 0.5483], ["Ga", 0.8348, 0.0011, 0.5492], ["Ga", 0.6665, 0.1659, 0.5484], ["Ga", 0.8336, 0.4996, 0.5482], ["Ga", 0.0029, 0.838, 0.5486], ["Ga", 0.9989, 0.3329, 0.5489], ["N", 0.0, 0.5, 0.5349], ["N", 0.1667, 0.8333, 0.5349], ["N", 0.0, 0.0, 0.5349], ["N", 0.1667, 0.3333, 0.5349], ["N", 0.3333, 0.6667, 0.5349], ["N", 0.3333, 0.1667, 0.5349], ["N", 0.5, 0.5, 0.5349], ["N", 0.6667, 0.8333, 0.5349], ["N", 0.5, 0.0, 0.5349], ["N", 0.6667, 0.3333, 0.5349], ["N", 0.8333, 0.6667, 0.5349], ["N", 0.8333, 0.1667, 0.5349], ["Ga", 0.0, 0.5, 0.4927], ["Ga", 0.1667, 0.8333, 0.4927], ["Ga", 0.0, 0.0, 0.4927], ["Ga", 0.1667, 0.3333, 0.4927], ["Ga", 0.3333, 0.6667, 0.4927], ["Ga", 0.3333, 0.1667, 0.4927], ["Ga", 0.5, 0.5, 0.4927], ["Ga", 0.6667, 0.8333, 0.4927], ["Ga", 0.5, 0.0, 0.4927], ["Ga", 0.6667, 0.3333, 0.4927], ["Ga", 0.8333, 0.6667, 0.4927], ["Ga", 0.8333, 0.1667, 0.4927], ["N", 0.1667, 0.6667, 0.4789], ["N", 0.3333, 1.0, 0.4789], ["N", 0.1667, 0.1667, 0.4789], ["N", 0.3333, 0.5, 0.4789], ["N", 0.5, 0.8333, 0.4789], ["N", 0.5, 0.3333, 0.4789], ["N", 0.6667, 0.6667, 0.4789], ["N", 0.8333, 1.0, 0.4789], ["N", 0.6667, 0.1667, 0.4789], ["N", 0.8333, 0.5, 0.4789], ["N", 0.0, 0.8333, 0.4789], ["N", 1.0, 0.3333, 0.4789], ["Ga", 0.1667, 0.6667, 0.4368], ["Ga", 0.3333, 1.0, 0.4368], ["Ga", 0.1667, 0.1667, 0.4368], ["Ga", 0.3333, 0.5, 0.4368], ["Ga", 0.5, 0.8333, 0.4368], ["Ga", 0.5, 0.3333, 0.4368], ["Ga", 0.6667, 0.6667, 0.4368], ["Ga", 0.8333, 1.0, 0.4368], ["Ga", 0.6667, 0.1667, 0.4368], ["Ga", 0.8333, 0.5, 0.4368], ["Ga", 0.0, 0.8333, 0.4368], ["Ga", 1.0, 0.3333, 0.4368], ["N", 0.0, 0.5, 0.423], ["N", 0.1667, 0.8333, 0.423], ["N", 0.0, 0.0, 0.423], ["N", 0.1667, 0.3333, 0.423], ["N", 0.3333, 0.6667, 0.423], ["N", 0.3333, 0.1667, 0.423], ["N", 0.5, 0.5, 0.423], ["N", 0.6667, 0.8333, 0.423], ["N", 0.5, 0.0, 0.423], ["N", 0.6667, 0.3333, 0.423], ["N", 0.8333, 0.6667, 0.423], ["N", 0.8333, 0.1667, 0.423], ["Ga", 0.0, 0.5, 0.3808], ["Ga", 0.1667, 0.8333, 0.3808], ["Ga", 0.0, 0.0, 0.3808], ["Ga", 0.1667, 0.3333, 0.3808], ["Ga", 0.3333, 0.6667, 0.3808], ["Ga", 0.3333, 0.1667, 0.3808], ["Ga", 0.5, 0.5, 0.3808], ["Ga", 0.6667, 0.8333, 0.3808], ["Ga", 0.5, 0.0, 0.3808], ["Ga", 0.6667, 0.3333, 0.3808], ["Ga", 0.8333, 0.6667, 0.3808], ["Ga", 0.8333, 0.1667, 0.3808], ["N", 0.1667, 0.6667, 0.367], ["N", 0.3333, 1.0, 0.367], ["N", 0.1667, 0.1667, 0.367], ["N", 0.3333, 0.5, 0.367], ["N", 0.5, 0.8333, 0.367], ["N", 0.5, 0.3333, 0.367], ["N", 0.6667, 0.6667, 0.367], ["N", 0.8333, 1.0, 0.367], ["N", 0.6667, 0.1667, 0.367], ["N", 0.8333, 0.5, 0.367], ["N", 0.0, 0.8333, 0.367], ["N", 1.0, 0.3333, 0.367], ["H", 0.3333, 1.0, 0.345], ["H", 0.1667, 0.1667, 0.345], ["H", 0.3333, 0.5, 0.345], ["H", 0.5, 0.8333, 0.345], ["H", 0.6667, 0.6667, 0.345], ["H", 0.6667, 0.1667, 0.345], ["H", 0.8333, 0.5, 0.345], ["H", 0.0, 0.8333, 0.345], ["H", 1.0, 0.3333, 0.345], ["Ga", 0.0009, 0.5, 0.0004], ["Ga", 0.1716, 0.84, 0.999], ["Ga", 0.9979, 0.9991, 0.9993], ["Ga", 0.1623, 0.3282, 0.0009], ["Ga", 0.3338, 0.6657, 0.0022], ["Ga", 0.3304, 0.1673, 0.0039], ["Ga", 0.5044, 0.4966, 0.0], ["Ga", 0.6634, 0.8289, 0.9999], ["Ga", 0.5001, 0.0067, 0.998], ["Ga", 0.6717, 0.3367, 0.9985], ["Ga", 0.8404, 0.6698, 0.0002], ["Ga", 0.8275, 0.1632, 0.9966], ["N", 0.1667, 0.6683, 0.0131], ["N", 0.3358, 0.0021, 0.0152], ["N", 0.1626, 0.1661, 0.0153], ["N", 0.3349, 0.4962, 0.0136], ["N", 0.4986, 0.8367, 0.0128], ["N", 0.5047, 0.3332, 0.0137], ["N", 0.6699, 0.6645, 0.0135], ["N", 0.8272, 0.9974, 0.0131], ["N", 0.6683, 0.1696, 0.0131], ["N", 0.836, 0.5005, 0.0139], ["N", 0.0041, 0.8366, 0.0137], ["N", 0.9957, 0.3308, 0.0134], ["Ga", 0.1662, 0.6673, 0.0558], ["Ga", 0.3341, 0.9996, 0.0564], ["Ga", 0.1653, 0.1662, 0.0566], ["Ga", 0.3336, 0.4987, 0.056], ["Ga", 0.5006, 0.8352, 0.0555], ["Ga", 0.5018, 0.3338, 0.056], ["Ga", 0.6676, 0.6666, 0.0558], ["Ga", 0.8326, 0.0003, 0.0552], ["Ga", 0.6673, 0.1671, 0.0551], ["Ga", 0.8333, 0.4996, 0.0558], ["Ga", 0.0011, 0.8344, 0.0556], ["Ga", 0.9984, 0.3322, 0.0556], ["N", 0.0, 0.5, 0.0698], ["N", 0.1667, 0.8333, 0.0698], ["N", 0.0, 0.0, 0.0698], ["N", 0.1667, 0.3333, 0.0698], ["N", 0.3333, 0.6667, 0.0698], ["N", 0.3333, 0.1667, 0.0698], ["N", 0.5, 0.5, 0.0698], ["N", 0.6667, 0.8333, 0.0698], ["N", 0.5, 0.0, 0.0698], ["N", 0.6667, 0.3333, 0.0698], ["N", 0.8333, 0.6667, 0.0698], ["N", 0.8333, 0.1667, 0.0698], ["Ga", 0.0, 0.5, 0.1119], ["Ga", 0.1667, 0.8333, 0.1119], ["Ga", 0.0, 0.0, 0.1119], ["Ga", 0.1667, 0.3333, 0.1119], ["Ga", 0.3333, 0.6667, 0.1119], ["Ga", 0.3333, 0.1667, 0.1119], ["Ga", 0.5, 0.5, 0.1119], ["Ga", 0.6667, 0.8333, 0.1119], ["Ga", 0.5, 0.0, 0.1119], ["Ga", 0.6667, 0.3333, 0.1119], ["Ga", 0.8333, 0.6667, 0.1119], ["Ga", 0.8333, 0.1667, 0.1119], ["N", 0.1667, 0.6667, 0.1257], ["N", 0.3333, 1.0, 0.1257], ["N", 0.1667, 0.1667, 0.1257], ["N", 0.3333, 0.5, 0.1257], ["N", 0.5, 0.8333, 0.1257], ["N", 0.5, 0.3333, 0.1257], ["N", 0.6667, 0.6667, 0.1257], ["N", 0.8333, 1.0, 0.1257], ["N", 0.6667, 0.1667, 0.1257], ["N", 0.8333, 0.5, 0.1257], ["N", 0.0, 0.8333, 0.1257], ["N", 1.0, 0.3333, 0.1257], ["Ga", 0.1667, 0.6667, 0.1679], ["Ga", 0.3333, 1.0, 0.1679], ["Ga", 0.1667, 0.1667, 0.1679], ["Ga", 0.3333, 0.5, 0.1679], ["Ga", 0.5, 0.8333, 0.1679], ["Ga", 0.5, 0.3333, 0.1679], ["Ga", 0.6667, 0.6667, 0.1679], ["Ga", 0.8333, 1.0, 0.1679], ["Ga", 0.6667, 0.1667, 0.1679], ["Ga", 0.8333, 0.5, 0.1679], ["Ga", 0.0, 0.8333, 0.1679], ["Ga", 1.0, 0.3333, 0.1679], ["N", 0.0, 0.5, 0.1817], ["N", 0.1667, 0.8333, 0.1817], ["N", 0.0, 0.0, 0.1817], ["N", 0.1667, 0.3333, 0.1817], ["N", 0.3333, 0.6667, 0.1817], ["N", 0.3333, 0.1667, 0.1817], ["N", 0.5, 0.5, 0.1817], ["N", 0.6667, 0.8333, 0.1817], ["N", 0.5, 0.0, 0.1817], ["N", 0.6667, 0.3333, 0.1817], ["N", 0.8333, 0.6667, 0.1817], ["N", 0.8333, 0.1667, 0.1817], ["Ga", 0.0, 0.5, 0.2239], ["Ga", 0.1667, 0.8333, 0.2239], ["Ga", 0.0, 0.0, 0.2239], ["Ga", 0.1667, 0.3333, 0.2239], ["Ga", 0.3333, 0.6667, 0.2239], ["Ga", 0.3333, 0.1667, 0.2239], ["Ga", 0.5, 0.5, 0.2239], ["Ga", 0.6667, 0.8333, 0.2239], ["Ga", 0.5, 0.0, 0.2239], ["Ga", 0.6667, 0.3333, 0.2239], ["Ga", 0.8333, 0.6667, 0.2239], ["Ga", 0.8333, 0.1667, 0.2239], ["N", 0.1667, 0.6667, 0.2377], ["N", 0.3333, 1.0, 0.2377], ["N", 0.1667, 0.1667, 0.2377], ["N", 0.3333, 0.5, 0.2377], ["N", 0.5, 0.8333, 0.2377], ["N", 0.5, 0.3333, 0.2377], ["N", 0.6667, 0.6667, 0.2377], ["N", 0.8333, 1.0, 0.2377], ["N", 0.6667, 0.1667, 0.2377], ["N", 0.8333, 0.5, 0.2377], ["N", 0.0, 0.8333, 0.2377], ["N", 1.0, 0.3333, 0.2377], ["H", 0.3333, 1.0, 0.2597], ["H", 0.1667, 0.1667, 0.2597], ["H", 0.3333, 0.5, 0.2597], ["H", 0.5, 0.8333, 0.2597], ["H", 0.6667, 0.6667, 0.2597], ["H", 0.6667, 0.1667, 0.2597], ["H", 0.8333, 0.5, 0.2597], ["H", 0.0, 0.8333, 0.2597], ["H", 1.0, 0.3333, 0.2597], ["O", 0.0113, 0.4183, 0.7914], ["Al", 0.3723, 0.6482, 0.8199], ["Ta", 0.4054, 0.4503, 0.6793], ["O", 0.5294, 0.0401, 0.7466], ["O", 0.0222, 0.5086, 0.9579], ["O", 0.0739, 0.9015, 0.7933], ["O", 0.9463, 0.0227, 0.7662], ["Ta", 0.3432, 0.0581, 0.9418], ["O", 0.2202, 0.9677, 0.6903], ["O", 0.2051, 0.9805, 0.9086], ["O", 0.3899, 0.0425, 0.7936], ["O", 0.312, 0.1746, 0.9644], ["O", 0.493, 0.2327, 0.9202], ["N", 0.8193, 0.3592, 0.9092], ["O", 0.2787, 0.7973, 0.8821], ["N", 0.2393, 0.474, 0.6938], ["Ta", 0.1381, 0.8482, 0.8808], ["Al", 0.9837, 0.1537, 0.9459], ["O", 0.5187, 0.7643, 0.9112], ["Al", 0.6876, 0.0779, 0.7669], ["O", 0.9588, 0.1821, 0.6934], ["Al", 0.1749, 0.5343, 0.6631], ["Ta", 0.0225, 0.0309, 0.8017], ["O", 0.6632, 0.306, 0.6422], ["O", 0.0182, 0.3539, 0.8696], ["N", 0.6215, 0.0708, 0.8977], ["O", 0.471, 0.4326, 0.7658], ["Al", 0.2373, 0.8293, 0.706], ["O", 0.7322, 0.3796, 0.7963], ["Al", 0.5539, 0.4107, 0.9276], ["O", 0.6531, 0.9952, 0.6884], ["O", 0.4831, 0.4871, 0.6426], ["O", 0.9411, 0.7901, 0.871], ["O", 0.3618, 0.6198, 0.7501], ["Al", 0.6099, 0.4983, 0.7413], ["Al", 0.3427, 0.1525, 0.7012], ["O", 0.8179, 0.8909, 0.698], ["O", 0.486, 0.3252, 0.827], ["Al", 0.3302, 0.4692, 0.8841], ["O", 0.5187, 0.1912, 0.6891], ["O", 0.2403, 0.0329, 0.6325], ["N", 0.2761, 0.2467, 0.6797], ["Al", 0.6598, 0.3463, 0.8321], ["O", 0.1245, 0.3201, 0.9606], ["O", 0.7005, 0.0617, 0.8033], ["O", 0.9883, 0.0167, 0.9614], ["Al", 0.3112, 0.2645, 0.7636], ["N", 0.9916, 0.6276, 0.7754], ["O", 0.699, 0.7419, 0.8684], ["Ta", 0.864, 0.4362, 0.7668], ["O", 0.0145, 0.4387, 0.7307], ["O", 0.5432, 0.1568, 0.8438], ["O", 0.0367, 0.0353, 0.8498], ["N", 0.8196, 0.1599, 0.9545], ["Al", 0.7628, 0.6342, 0.8792], ["O", 0.8232, 0.5617, 0.6754], ["Al", 0.9952, 0.6383, 0.6651], ["O", 0.8126, 0.2338, 0.7509], ["O", 0.8811, 0.6619, 0.962], ["Ta", 0.6934, 0.4051, 0.696], ["O", 0.6016, 0.7568, 0.9629], ["Ta", 0.9141, 0.4627, 0.876], ["Ta", 0.677, 0.1797, 0.9338], ["Al", 0.6595, 0.8927, 0.813], ["O", 0.8253, 0.9019, 0.8183], ["O", 0.4048, 0.8443, 0.7014], ["O", 0.7802, 0.2845, 0.6926], ["Ta", 0.3645, 0.1248, 0.8247], ["O", 0.1961, 0.3167, 0.748], ["O", 0.3154, 0.6169, 0.9623], ["Al", 0.8938, 0.2663, 0.7163], ["O", 0.6542, 0.6713, 0.75], ["O", 0.2207, 0.8865, 0.961], ["N", 0.0037, 0.632, 0.8998], ["O", 0.6707, 0.8567, 0.6447], ["Al", 0.3702, 0.0276, 0.756], ["O", 0.9532, 0.8158, 0.7381], ["Al", 0.4773, 0.5962, 0.7732], ["O", 0.7981, 0.1385, 0.645], ["Ta", 0.8818, 0.5376, 0.9347], ["O", 0.0213, 0.5375, 0.8381], ["O", 0.8345, 0.0584, 0.8644], ["N", 0.3413, 0.1564, 0.7399], ["Ta", 0.5, 0.813, 0.6656], ["O", 0.229, 0.8581, 0.7439], ["O", 0.046, 0.79, 0.6452], ["Al", 0.853, 0.8894, 0.8565], ["O", 0.2533, 0.5068, 0.9141], ["Al", 0.2441, 0.331, 0.822], ["O", 0.1524, 0.3676, 0.6441], ["O", 0.2372, 0.9738, 0.8495], ["Al", 0.0931, 0.6049, 0.8037], ["N", 0.7482, 0.4531, 0.7352], ["O", 0.8005, 0.2894, 0.8434], ["O", 0.2452, 0.317, 0.8616], ["Al", 0.1579, 0.48, 0.9455], ["O", 0.7058, 0.3684, 0.9576], ["N", 0.5582, 0.8957, 0.846], ["Ta", 0.202, 0.4727, 0.7335], ["O", 0.2674, 0.7106, 0.8083], ["O", 0.3292, 0.673, 0.6441], ["Al", 0.972, 0.353, 0.827], ["Al", 0.0629, 0.8007, 0.762], ["O", 0.5356, 0.7286, 0.7999], ["O", 0.5013, 0.6709, 0.6855], ["Al", 0.8309, 0.0137, 0.6701], ["Ta", 0.6663, 0.0881, 0.8592], ["O", 0.7575, 0.4896, 0.8587], ["Ta", 0.4677, 0.6248, 0.9394], ["O", 0.7221, 0.5502, 0.9141], ["N", 0.5085, 0.0582, 0.9583], ["N", 0.3707, 0.6101, 0.8586], ["Ta", 0.6301, 0.1426, 0.6624], ["O", 0.4682, 0.4881, 0.9067], ["O", 0.0367, 0.1665, 0.9093], ["N", 0.2366, 0.1836, 0.8016], ["O", 0.134, 0.6691, 0.6881], ["N", 0.5427, 0.4482, 0.7038], ["Al", 0.1179, 0.9667, 0.6601], ["Al", 0.1049, 0.2235, 0.6695], ["Ta", 0.0352, 0.1889, 0.8704], ["O", 0.0501, 0.245, 0.8231], ["N", 0.6852, 0.9324, 0.7477], ["O", 0.0241, 0.5195, 0.6444], ["O", 0.5041, 0.4818, 0.9587], ["N", 0.4913, 0.9795, 0.6436], ["Ta", 0.8068, 0.8596, 0.737], ["Al", 0.5594, 0.9324, 0.723], ["O", 0.3283, 0.4867, 0.8031], ["Ta", 0.4405, 0.782, 0.8768], ["N", 0.0004, 0.041, 0.6507]]}, "structure_after_r2scan": {"lattice_angstrom": [[9.567, 5.524, 0.0], [-9.567, 5.524, 0.0], [0.0, 0.0, 46.402]], "sites_fractional": [["Ga", 0.0016, 0.5012, 0.6048], ["Ga", 0.1662, 0.8503, 0.6076], ["Ga", 0.0005, 0.0116, 0.6092], ["Ga", 0.1642, 0.3371, 0.6052], ["Ga", 0.3302, 0.6689, 0.6031], ["Ga", 0.324, 0.1521, 0.6034], ["Ga", 0.4941, 0.4945, 0.6043], ["Ga", 0.6693, 0.8367, 0.6047], ["Ga", 0.4956, 0.9948, 0.6035], ["Ga", 0.6626, 0.329, 0.6038], ["Ga", 0.839, 0.6737, 0.5999], ["Ga", 0.8285, 0.1641, 0.6056], ["N", 0.1644, 0.6747, 0.5921], ["N", 0.3366, 0.9953, 0.5875], ["N", 0.1653, 0.1722, 0.5914], ["N", 0.3307, 0.5017, 0.5907], ["N", 0.501, 0.8292, 0.5902], ["N", 0.4941, 0.3268, 0.5915], ["N", 0.6656, 0.6651, 0.5921], ["N", 0.8341, 0.0016, 0.5912], ["N", 0.6654, 0.1646, 0.59], ["N", 0.8326, 0.5015, 0.5921], ["N", 0.9995, 0.8445, 0.5909], ["N", 0.9951, 0.3326, 0.5913], ["Ga", 0.1668, 0.6694, 0.5495], ["Ga", 0.3339, 0.999, 0.5474], ["Ga", 0.1657, 0.1672, 0.5494], ["Ga", 0.3322, 0.4997, 0.5487], ["Ga", 0.5002, 0.8333, 0.5485], ["Ga", 0.4985, 0.3313, 0.549], ["Ga", 0.6656, 0.6669, 0.5487], ["Ga", 0.8347, 0.0008, 0.5493], ["Ga", 0.6665, 0.1654, 0.5486], ["Ga", 0.8335, 0.4992, 0.5486], ["Ga", 0.0024, 0.8374, 0.5488], ["Ga", 0.999, 0.3324, 0.5491], ["N", 0.0, 0.5, 0.5349], ["N", 0.1667, 0.8333, 0.5349], ["N", 0.0, 0.0, 0.5349], ["N", 0.1667, 0.3333, 0.5349], ["N", 0.3333, 0.6667, 0.5349], ["N", 0.3333, 0.1667, 0.5349], ["N", 0.5, 0.5, 0.5349], ["N", 0.6667, 0.8333, 0.5349], ["N", 0.5, 0.0, 0.5349], ["N", 0.6667, 0.3333, 0.5349], ["N", 0.8333, 0.6667, 0.5349], ["N", 0.8333, 0.1667, 0.5349], ["Ga", 0.0, 0.5, 0.4927], ["Ga", 0.1667, 0.8333, 0.4927], ["Ga", 0.0, 0.0, 0.4927], ["Ga", 0.1667, 0.3333, 0.4927], ["Ga", 0.3333, 0.6667, 0.4927], ["Ga", 0.3333, 0.1667, 0.4927], ["Ga", 0.5, 0.5, 0.4927], ["Ga", 0.6667, 0.8333, 0.4927], ["Ga", 0.5, 0.0, 0.4927], ["Ga", 0.6667, 0.3333, 0.4927], ["Ga", 0.8333, 0.6667, 0.4927], ["Ga", 0.8333, 0.1667, 0.4927], ["N", 0.1667, 0.6667, 0.4789], ["N", 0.3333, 1.0, 0.4789], ["N", 0.1667, 0.1667, 0.4789], ["N", 0.3333, 0.5, 0.4789], ["N", 0.5, 0.8333, 0.4789], ["N", 0.5, 0.3333, 0.4789], ["N", 0.6667, 0.6667, 0.4789], ["N", 0.8333, 1.0, 0.4789], ["N", 0.6667, 0.1667, 0.4789], ["N", 0.8333, 0.5, 0.4789], ["N", 0.0, 0.8333, 0.4789], ["N", 1.0, 0.3333, 0.4789], ["Ga", 0.1667, 0.6667, 0.4368], ["Ga", 0.3333, 1.0, 0.4368], ["Ga", 0.1667, 0.1667, 0.4368], ["Ga", 0.3333, 0.5, 0.4368], ["Ga", 0.5, 0.8333, 0.4368], ["Ga", 0.5, 0.3333, 0.4368], ["Ga", 0.6667, 0.6667, 0.4368], ["Ga", 0.8333, 1.0, 0.4368], ["Ga", 0.6667, 0.1667, 0.4368], ["Ga", 0.8333, 0.5, 0.4368], ["Ga", 0.0, 0.8333, 0.4368], ["Ga", 1.0, 0.3333, 0.4368], ["N", 0.0, 0.5, 0.423], ["N", 0.1667, 0.8333, 0.423], ["N", 0.0, 0.0, 0.423], ["N", 0.1667, 0.3333, 0.423], ["N", 0.3333, 0.6667, 0.423], ["N", 0.3333, 0.1667, 0.423], ["N", 0.5, 0.5, 0.423], ["N", 0.6667, 0.8333, 0.423], ["N", 0.5, 0.0, 0.423], ["N", 0.6667, 0.3333, 0.423], ["N", 0.8333, 0.6667, 0.423], ["N", 0.8333, 0.1667, 0.423], ["Ga", 0.0, 0.5, 0.3808], ["Ga", 0.1667, 0.8333, 0.3808], ["Ga", 0.0, 0.0, 0.3808], ["Ga", 0.1667, 0.3333, 0.3808], ["Ga", 0.3333, 0.6667, 0.3808], ["Ga", 0.3333, 0.1667, 0.3808], ["Ga", 0.5, 0.5, 0.3808], ["Ga", 0.6667, 0.8333, 0.3808], ["Ga", 0.5, 0.0, 0.3808], ["Ga", 0.6667, 0.3333, 0.3808], ["Ga", 0.8333, 0.6667, 0.3808], ["Ga", 0.8333, 0.1667, 0.3808], ["N", 0.1667, 0.6667, 0.367], ["N", 0.3333, 1.0, 0.367], ["N", 0.1667, 0.1667, 0.367], ["N", 0.3333, 0.5, 0.367], ["N", 0.5, 0.8333, 0.367], ["N", 0.5, 0.3333, 0.367], ["N", 0.6667, 0.6667, 0.367], ["N", 0.8333, 1.0, 0.367], ["N", 0.6667, 0.1667, 0.367], ["N", 0.8333, 0.5, 0.367], ["N", 0.0, 0.8333, 0.367], ["N", 1.0, 0.3333, 0.367], ["H", 0.3333, 1.0, 0.345], ["H", 0.1667, 0.1667, 0.345], ["H", 0.3333, 0.5, 0.345], ["H", 0.5, 0.8333, 0.345], ["H", 0.6667, 0.6667, 0.345], ["H", 0.6667, 0.1667, 0.345], ["H", 0.8333, 0.5, 0.345], ["H", 0.0, 0.8333, 0.345], ["H", 1.0, 0.3333, 0.345], ["Ga", 0.0011, 0.4984, 0.0006], ["Ga", 0.1721, 0.8386, 0.9989], ["Ga", 0.9973, 0.9973, 0.9997], ["Ga", 0.1626, 0.3271, 0.0013], ["Ga", 0.3342, 0.6645, 0.002], ["Ga", 0.3302, 0.1659, 0.0036], ["Ga", 0.5053, 0.4961, 0.0008], ["Ga", 0.6629, 0.8264, 0.9999], ["Ga", 0.5001, 0.0055, 0.9981], ["Ga", 0.6703, 0.3351, 0.9983], ["Ga", 0.8412, 0.6681, 0.0002], ["Ga", 0.8274, 0.1617, 0.9972], ["N", 0.1673, 0.6672, 0.0131], ["N", 0.3358, 0.0015, 0.0152], ["N", 0.1629, 0.1647, 0.0153], ["N", 0.3353, 0.4952, 0.0138], ["N", 0.4986, 0.8354, 0.0129], ["N", 0.504, 0.3313, 0.014], ["N", 0.6715, 0.6635, 0.0139], ["N", 0.8266, 0.9956, 0.0133], ["N", 0.6684, 0.1692, 0.0131], ["N", 0.8355, 0.4981, 0.0139], ["N", 0.0047, 0.8352, 0.0137], ["N", 0.9961, 0.3297, 0.0137], ["Ga", 0.1663, 0.6673, 0.0557], ["Ga", 0.334, 0.9995, 0.0563], ["Ga", 0.1654, 0.1661, 0.0566], ["Ga", 0.3335, 0.4987, 0.0561], ["Ga", 0.5004, 0.8351, 0.0555], ["Ga", 0.5016, 0.3333, 0.0561], ["Ga", 0.668, 0.6667, 0.0559], ["Ga", 0.8323, 1.0, 0.0553], ["Ga", 0.6673, 0.1672, 0.0551], ["Ga", 0.8332, 0.4993, 0.0558], ["Ga", 0.0012, 0.8341, 0.0556], ["Ga", 0.9984, 0.3322, 0.0557], ["N", 0.0, 0.5, 0.0698], ["N", 0.1667, 0.8333, 0.0698], ["N", 0.0, 0.0, 0.0698], ["N", 0.1667, 0.3333, 0.0698], ["N", 0.3333, 0.6667, 0.0698], ["N", 0.3333, 0.1667, 0.0698], ["N", 0.5, 0.5, 0.0698], ["N", 0.6667, 0.8333, 0.0698], ["N", 0.5, 0.0, 0.0698], ["N", 0.6667, 0.3333, 0.0698], ["N", 0.8333, 0.6667, 0.0698], ["N", 0.8333, 0.1667, 0.0698], ["Ga", 0.0, 0.5, 0.1119], ["Ga", 0.1667, 0.8333, 0.1119], ["Ga", 0.0, 0.0, 0.1119], ["Ga", 0.1667, 0.3333, 0.1119], ["Ga", 0.3333, 0.6667, 0.1119], ["Ga", 0.3333, 0.1667, 0.1119], ["Ga", 0.5, 0.5, 0.1119], ["Ga", 0.6667, 0.8333, 0.1119], ["Ga", 0.5, 0.0, 0.1119], ["Ga", 0.6667, 0.3333, 0.1119], ["Ga", 0.8333, 0.6667, 0.1119], ["Ga", 0.8333, 0.1667, 0.1119], ["N", 0.1667, 0.6667, 0.1257], ["N", 0.3333, 1.0, 0.1257], ["N", 0.1667, 0.1667, 0.1257], ["N", 0.3333, 0.5, 0.1257], ["N", 0.5, 0.8333, 0.1257], ["N", 0.5, 0.3333, 0.1257], ["N", 0.6667, 0.6667, 0.1257], ["N", 0.8333, 1.0, 0.1257], ["N", 0.6667, 0.1667, 0.1257], ["N", 0.8333, 0.5, 0.1257], ["N", 0.0, 0.8333, 0.1257], ["N", 1.0, 0.3333, 0.1257], ["Ga", 0.1667, 0.6667, 0.1679], ["Ga", 0.3333, 1.0, 0.1679], ["Ga", 0.1667, 0.1667, 0.1679], ["Ga", 0.3333, 0.5, 0.1679], ["Ga", 0.5, 0.8333, 0.1679], ["Ga", 0.5, 0.3333, 0.1679], ["Ga", 0.6667, 0.6667, 0.1679], ["Ga", 0.8333, 1.0, 0.1679], ["Ga", 0.6667, 0.1667, 0.1679], ["Ga", 0.8333, 0.5, 0.1679], ["Ga", 0.0, 0.8333, 0.1679], ["Ga", 1.0, 0.3333, 0.1679], ["N", 0.0, 0.5, 0.1817], ["N", 0.1667, 0.8333, 0.1817], ["N", 0.0, 0.0, 0.1817], ["N", 0.1667, 0.3333, 0.1817], ["N", 0.3333, 0.6667, 0.1817], ["N", 0.3333, 0.1667, 0.1817], ["N", 0.5, 0.5, 0.1817], ["N", 0.6667, 0.8333, 0.1817], ["N", 0.5, 0.0, 0.1817], ["N", 0.6667, 0.3333, 0.1817], ["N", 0.8333, 0.6667, 0.1817], ["N", 0.8333, 0.1667, 0.1817], ["Ga", 0.0, 0.5, 0.2239], ["Ga", 0.1667, 0.8333, 0.2239], ["Ga", 0.0, 0.0, 0.2239], ["Ga", 0.1667, 0.3333, 0.2239], ["Ga", 0.3333, 0.6667, 0.2239], ["Ga", 0.3333, 0.1667, 0.2239], ["Ga", 0.5, 0.5, 0.2239], ["Ga", 0.6667, 0.8333, 0.2239], ["Ga", 0.5, 0.0, 0.2239], ["Ga", 0.6667, 0.3333, 0.2239], ["Ga", 0.8333, 0.6667, 0.2239], ["Ga", 0.8333, 0.1667, 0.2239], ["N", 0.1667, 0.6667, 0.2377], ["N", 0.3333, 1.0, 0.2377], ["N", 0.1667, 0.1667, 0.2377], ["N", 0.3333, 0.5, 0.2377], ["N", 0.5, 0.8333, 0.2377], ["N", 0.5, 0.3333, 0.2377], ["N", 0.6667, 0.6667, 0.2377], ["N", 0.8333, 1.0, 0.2377], ["N", 0.6667, 0.1667, 0.2377], ["N", 0.8333, 0.5, 0.2377], ["N", 0.0, 0.8333, 0.2377], ["N", 1.0, 0.3333, 0.2377], ["H", 0.3333, 1.0, 0.2597], ["H", 0.1667, 0.1667, 0.2597], ["H", 0.3333, 0.5, 0.2597], ["H", 0.5, 0.8333, 0.2597], ["H", 0.6667, 0.6667, 0.2597], ["H", 0.6667, 0.1667, 0.2597], ["H", 0.8333, 0.5, 0.2597], ["H", 0.0, 0.8333, 0.2597], ["H", 1.0, 0.3333, 0.2597], ["O", 0.01, 0.4038, 0.7921], ["Al", 0.3734, 0.639, 0.8214], ["Ta", 0.4035, 0.4379, 0.6799], ["O", 0.5304, 0.0268, 0.7471], ["O", 0.0211, 0.5016, 0.9587], ["O", 0.0752, 0.8873, 0.794], ["O", 0.9452, 0.0064, 0.7667], ["Ta", 0.3431, 0.0544, 0.9413], ["O", 0.2166, 0.9542, 0.6904], ["O", 0.2002, 0.9741, 0.9085], ["O", 0.3937, 0.0318, 0.794], ["O", 0.3124, 0.1702, 0.9641], ["O", 0.4919, 0.2241, 0.9197], ["N", 0.8184, 0.3503, 0.9101], ["O", 0.2856, 0.7944, 0.8865], ["N", 0.2415, 0.4658, 0.6946], ["Ta", 0.1411, 0.8392, 0.8813], ["Al", 0.9833, 0.1486, 0.9464], ["O", 0.527, 0.7532, 0.9116], ["Al", 0.6886, 0.0639, 0.7673], ["O", 0.9568, 0.1711, 0.6939], ["Al", 0.1734, 0.5238, 0.6639], ["Ta", 0.0228, 0.0163, 0.8018], ["O", 0.662, 0.2963, 0.6426], ["O", 0.0185, 0.3417, 0.8703], ["N", 0.6192, 0.0523, 0.8986], ["O", 0.4686, 0.4191, 0.7669], ["Al", 0.2366, 0.8175, 0.7063], ["O", 0.7328, 0.3669, 0.7975], ["Al", 0.5607, 0.4023, 0.9296], ["O", 0.6525, 0.9835, 0.6884], ["O", 0.479, 0.4747, 0.6429], ["O", 0.9432, 0.777, 0.8717], ["O", 0.3606, 0.6059, 0.7512], ["Al", 0.6065, 0.4856, 0.7423], ["Al", 0.3391, 0.1395, 0.7018], ["O", 0.8163, 0.8776, 0.698], ["O", 0.4874, 0.3126, 0.828], ["Al", 0.3345, 0.4612, 0.885], ["O", 0.5159, 0.1795, 0.6898], ["O", 0.2359, 0.0229, 0.6327], ["N", 0.2737, 0.2356, 0.6805], ["Al", 0.6602, 0.3322, 0.8333], ["O", 0.1226, 0.3149, 0.9612], ["O", 0.7034, 0.048, 0.8036], ["O", 0.9858, 0.0102, 0.9617], ["Al", 0.3101, 0.2506, 0.7639], ["N", 0.9905, 0.6132, 0.7759], ["O", 0.7017, 0.7307, 0.8682], ["Ta", 0.862, 0.422, 0.7678], ["O", 0.013, 0.4268, 0.7309], ["O", 0.5443, 0.1438, 0.8451], ["O", 0.0411, 0.0231, 0.8511], ["N", 0.8185, 0.155, 0.9552], ["Al", 0.7644, 0.6231, 0.8792], ["O", 0.824, 0.5493, 0.6774], ["Al", 0.9938, 0.6276, 0.6656], ["O", 0.813, 0.2216, 0.7516], ["O", 0.8844, 0.6565, 0.9624], ["Ta", 0.6907, 0.3924, 0.6973], ["O", 0.5973, 0.7476, 0.9639], ["Ta", 0.9169, 0.4516, 0.8766], ["Ta", 0.6771, 0.17, 0.9335], ["Al", 0.6614, 0.8803, 0.814], ["O", 0.8281, 0.8907, 0.8191], ["O", 0.4052, 0.8344, 0.7016], ["O", 0.7754, 0.2704, 0.6938], ["Ta", 0.3668, 0.1126, 0.8251], ["O", 0.1958, 0.3048, 0.7484], ["O", 0.3143, 0.6111, 0.9627], ["Al", 0.8924, 0.2546, 0.717], ["O", 0.6533, 0.6587, 0.7512], ["O", 0.2236, 0.8833, 0.9611], ["N", 0.0064, 0.62, 0.9007], ["O", 0.671, 0.8486, 0.645], ["Al", 0.3713, 0.0146, 0.7565], ["O", 0.9526, 0.8018, 0.7386], ["Al", 0.4738, 0.5816, 0.775], ["O", 0.7973, 0.131, 0.6452], ["Ta", 0.8832, 0.5326, 0.9349], ["O", 0.0227, 0.5245, 0.8386], ["O", 0.8379, 0.0466, 0.8653], ["N", 0.3395, 0.1416, 0.7404], ["Ta", 0.4985, 0.8013, 0.6659], ["O", 0.2291, 0.8441, 0.7443], ["O", 0.0396, 0.7776, 0.6453], ["Al", 0.857, 0.879, 0.8572], ["O", 0.2578, 0.4997, 0.9151], ["Al", 0.2463, 0.3183, 0.8229], ["O", 0.1505, 0.3576, 0.6449], ["O", 0.2408, 0.9585, 0.8497], ["Al", 0.0931, 0.5907, 0.804], ["N", 0.742, 0.4366, 0.7365], ["O", 0.8008, 0.2761, 0.844], ["O", 0.2495, 0.3082, 0.8626], ["Al", 0.1579, 0.4752, 0.9458], ["O", 0.6961, 0.3644, 0.957], ["N", 0.5607, 0.8857, 0.8468], ["Ta", 0.2008, 0.4611, 0.7343], ["O", 0.2669, 0.6975, 0.8088], ["O", 0.3274, 0.6631, 0.6445], ["Al", 0.9726, 0.3396, 0.8279], ["Al", 0.0629, 0.7871, 0.7624], ["O", 0.5365, 0.7163, 0.8013], ["O", 0.5024, 0.6615, 0.6858], ["Al", 0.8273, 0.0014, 0.6704], ["Ta", 0.6691, 0.0764, 0.8601], ["O", 0.7588, 0.4772, 0.8595], ["Ta", 0.4661, 0.6128, 0.9399], ["O", 0.7248, 0.5441, 0.9145], ["N", 0.5096, 0.0563, 0.9585], ["N", 0.3714, 0.6042, 0.8602], ["Ta", 0.6285, 0.1334, 0.6628], ["O", 0.469, 0.4765, 0.9082], ["O", 0.0383, 0.1606, 0.9102], ["N", 0.2374, 0.1713, 0.8021], ["O", 0.134, 0.6572, 0.6883], ["N", 0.5403, 0.4367, 0.7047], ["Al", 0.1137, 0.954, 0.6604], ["Al", 0.1022, 0.2117, 0.6699], ["Ta", 0.0395, 0.1776, 0.8712], ["O", 0.0524, 0.2331, 0.8245], ["N", 0.6881, 0.9215, 0.7472], ["O", 0.0238, 0.5107, 0.6446], ["O", 0.5075, 0.4761, 0.96], ["N", 0.4895, 0.9698, 0.6439], ["Ta", 0.8052, 0.8444, 0.737], ["Al", 0.5603, 0.9213, 0.7231], ["O", 0.3296, 0.4764, 0.8049], ["Ta", 0.4457, 0.777, 0.8786], ["N", 0.9979, 0.0309, 0.651]]}, "definitions": "The barrier for holes is the channel's valence edge less the insulator's, and that for electrons is the insulator's conduction edge less the channel's. By our own rule, the glass's valence edge passes over one filled level for every 20 anions, which in oxides usually puts it 0.2 to 0.7 eV under the highest, and with nitrogen can put it further. Its conduction edge passes over up to as many empty levels that are spread over fewer than ten atoms.", "run_times": ["r²SCAN and HSE06 on the channel's crystal (4 atoms): 11 s on 16 vCPUs (Intel Xeon).", "melt, quench and vibrations of the glass with PET-MAD, 6 runs (109 atoms): 1,528 to 2,719 s each on 4 vCPUs (AMD EPYC).", "r²SCAN relaxation of the glass in the DFT code, 6 runs (109 atoms): 95 to 395 s each on 16 vCPUs (AMD EPYC).", "levels of the glass in the DFT code, once with HSE06 and twice with dielectric-dependent PBE0, 6 runs (109 atoms): 181 to 647 s each on 16 vCPUs (AMD EPYC, Intel Xeon).", "melt and quench of the insulator on the channel with PET-MAD, 10 runs (299 atoms): 1,351 to 4,237 s each on 16 vCPUs (AMD EPYC).", "r²SCAN relaxation of the stack in the DFT code, 10 runs (389 atoms): 424 to 868 s each on 16 vCPUs (AMD EPYC, Intel Xeon)."]}